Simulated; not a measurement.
{"formula": "BSe2", "space_group": "P2_1/c", "property": "orbital make-up of the electronic states", "method": {"name": "r²SCAN+rVV10, with Löwdin's projections of the states", "program": "our DFT code", "known_error": "In our tests on 61 crystals, our DFT code and VASP agreed within 0.05 eV on a centre and 1 point on a share nine times in ten, but another choice of orbitals often changes a share by 10 to 60% of itself, and typically moves a centre by 0.1 eV, or by 0.3 for an early metal's d and 0.7 for a metal's p."}, "notes": ["Our DFT code projects the states on free atoms' orbitals, made orthogonal by Löwdin's method, and our own script averages over energy, so counts and shares are approximate.", "A shell's centre is the mean energy of the middle 80% of its filled states, over all its element's atoms, and its marks are the means around their 10% and 90% points. Its count includes its share of the bonds, so a formally empty shell has one too.", "Energies are from the valence-band top, and states are counted down to −17 eV. A shell may have gaps between its marks, so its centre is a mean and needn't be a level. Weight in a distant band can pull a mark far out, and the centre too.", "The shares of the highest filled and the lowest empty state are means over any states that are degenerate with them. Those within 0.3 eV can differ, since a flatter band nearby can outweigh that state.", "The rest of the states lies in shells that aren't named, such as most elements' outer s, or in no orbital, as between the atoms.", "These states are calculated without spin–orbit coupling, which would split Se 4p.", "The remaining notes are on the crystal's structure and ground state.", "The gap in r²SCAN+rVV10 is typically 20 to 30% too narrow, by our tests."], "structure": {"cell": {"a": 7.234, "b": 11.209, "c": 8.024, "beta": 118.05}, "sites": [["B", "4e", 0.0156, 0.1319, 0.251], ["B", "4e", 0.1819, 0.6343, 0.767], ["Se", "4e", 0.0778, 0.1981, 0.7592], ["Se", "4e", 0.2487, 0.5763, 0.2766], ["Se", "4e", 0.251, 0.0348, 0.2758], ["Se", "4e", 0.4047, 0.7371, 0.7879]], "relaxed_in": "r²SCAN+rVV10", "starting_structure": "a calculated one from the Materials Project"}, "values": {"filled_shells": {"B 2p": {"electrons_per_atom": 2.3, "centre_eV": null, "lower_mark_eV": null, "upper_mark_eV": -1.7}, "Se 4p": {"electrons_per_atom": 4.1, "centre_eV": -3.09, "lower_mark_eV": -6.8, "upper_mark_eV": -0.8}}, "shares_within_0.3_eV_of_the_valence_band_top_percent": {"Se 4p": 96, "B 2p": 3, "the rest": 1}, "shares_within_0.3_eV_of_the_conduction_band_bottom_percent": {"Se 4p": 76, "B 2p": 10, "the rest": 14}, "shares_of_the_highest_filled_state_percent": {"Se 4p": 97, "B 2p": 2, "the rest": 1}, "shares_of_the_lowest_empty_state_percent": {"Se 4p": 75, "B 2p": 12, "the rest": 13}}, "ground_state": {"method": "r²SCAN+rVV10", "program": "our DFT code", "energy_above_hull_meV_per_atom": 0, "magnetic_order": "none"}, "notes_on_the_results": {"notes": ["Part of B 2p lies far down, among the s bands, which pull its lower mark down to −13.8 eV, and can pull its centre too, which comes out at −5.53 eV, so neither is given as a value."]}, "run_times": {"this_property": ["Our DFT code, r²SCAN+rVV10 single point with density of states (24 atoms, 48 k-points, 360-point k-mesh for the density of states): 74 s on 16 vCPUs (AMD EPYC)."]}}